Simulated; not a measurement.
{"formula": "Ta3Nb2Ru", "space_group": "Imma", "property": "Mössbauer parameters", "of": {"nucleus": "99Ru"}, "method": {"name": "r²SCAN", "program": "dft", "known_error": "In our tests its isomer shifts missed 11 measured ones by 0.06 mm/s on average, of a range of 1.9."}, "notes": ["The parameters are for atoms at rest. Velocities are for the γ ray of 89.4 keV. The coupling is eQVzz, for the excited level's tabulated quadrupole moment Q of +231 mb (Stone, IAEA, INDC(NDS)-0833, 2021).", "The isomer shift is against Ru metal, from the density at the nucleus by a straight line that is fitted to the measured shifts of 11 sites. Four of those are complex ions, which we calculated in salts of our own choice. We haven't compared this nucleus's calculated couplings with measured ones.", "Spin–orbit coupling is left out, which can move the gradients at and beside Ta. In our tests it moved some heavy elements' by next to nothing, and Bi's in Bi₂Se₃ by over half."], "structure": {"cell": {"a": 4.583, "b": 6.541, "c": 13.696}, "sites": [["Ta", "4a", 0, 0, 0], ["Ta", "8h", 0, 0.0072, 0.331], ["Nb", "4e", 0, 0.25, 0.5005], ["Nb", "4e", 0, 0.25, 0.8324], ["Ru", "4e", 0, 0.25, 0.1682]], "relaxed_in": "r²SCAN", "starting_structure": "a calculated one from the Open Quantum Materials Database"}, "values": {"sites": {"Ru": {"isomer_shift_mm_per_s": 0.0, "quadrupole_coupling_mm_per_s": -0.31, "Vzz_1e21_V_per_m2": -3.99, "asymmetry": 0.11, "Vzz_axis": "along b"}}}, "ground_state": {"method": "r²SCAN", "program": "dft", "energy_above_hull_meV_per_atom": 14, "magnetic_order": "none"}, "notes_on_the_results": {"notes": ["By Löwdin's projections, Ru's d orbitals hold 7.29 electrons, and dxy + dx²−y² − (dxz + dyz)/2 − dz² is −0.01, with z along the axis of Vzz. These counts move charge from anions to cations, so they compare only between sites with like neighbours, and to about 0.03 electron. A positive imbalance makes Vzz more positive, but uneven p orbitals, which aren't counted, often outweigh it."]}, "run_times": {"this_property": ["r²SCAN single point with electric field gradients, 2 runs (12 atoms): 10 s (480 k-points) and 14 s (960 k-points) on 16 vCPUs (AMD EPYC).", "r²SCAN single point (12 atoms, 480 k-points): 14 s on 16 vCPUs (AMD EPYC).", "Together these used 10 vCPU-minutes."]}}